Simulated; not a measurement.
{"formula": "LaIrCuGa5", "space_group": "Imm2", "property": "electric field gradients and quadrupole couplings", "method": {"name": "r²SCAN", "program": "dft", "known_error": "These runs use's own PAW data, which differ from the ground state's."}, "notes": ["The gradients are for atoms at rest. Vzz is the tensor's principal value of largest size. A coupling is the size of eQVzz/h, for the isotope's tabulated quadrupole moment Q (Stone, IAEA, INDC(NDS)-0833, 2021). A site's number counts its element's sites in the structure's order.", "Spin–orbit coupling is left out, which can move the gradients at and beside Ir. In our tests it moved some heavy elements' by next to nothing, and Bi's in Bi₂Se₃ by over half."], "caution": "Some of these results are doubtful; see the notes after them.", "values": {"sites": {"La": {"Vzz_1e21_V_per_m2": 10.4, "asymmetry": 0.21, "isotope": "139La", "quadrupole_coupling_size_MHz": 51.7, "highest_NQR_line_MHz": 11.0}, "Ir": {"Vzz_1e21_V_per_m2": -3.93, "asymmetry": 0.05, "Vzz_axis": "along c (towards a neighbouring Ga)", "isotope": "191Ir", "quadrupole_coupling_size_MHz": 77.6, "highest_NQR_line_MHz": 38.8}, "Cu": {"Vzz_1e21_V_per_m2": 1.33, "asymmetry": 0.91, "isotope": "63Cu", "quadrupole_coupling_size_MHz": 7.06, "highest_NQR_line_MHz": 3.98}, "Ga1": {"Vzz_1e21_V_per_m2": -12.8, "asymmetry": 0.34, "isotope": "69Ga", "quadrupole_coupling_size_MHz": 53.0, "highest_NQR_line_MHz": 27.0}, "Ga2": {"Vzz_1e21_V_per_m2": -6.49, "asymmetry": 0.14, "isotope": "69Ga", "quadrupole_coupling_size_MHz": 26.9, "highest_NQR_line_MHz": 13.5}, "Ga3": {"Vzz_1e21_V_per_m2": 8.54, "asymmetry": 0.39, "isotope": "69Ga", "quadrupole_coupling_size_MHz": 35.3, "highest_NQR_line_MHz": 18.1}}}, "structure": {"cell": {"a": 4.095, "b": 7.054, "c": 9.932}, "sites": [["La", "2a", 0, 0, 0], ["Ir", "2b", 0, 0.5, 0.2247], ["Cu", "2b", 0, 0.5, 0.7486], ["Ga", "2b", 0, 0.5, 0.9822], ["Ga", "4d", 0, 0.1934, 0.3475], ["Ga", "4d", 0, 0.1924, 0.6459]], "relaxed_in": "r²SCAN", "starting_structure": "a calculated one from the Open Quantum Materials Database"}, "ground_state": {"method": "r²SCAN", "program": "dft", "energy_above_hull_meV_per_atom": 57, "magnetic_order": "none"}, "notes_on_the_results": {"notes": ["By Löwdin's projections in the DFT code, Ir's d orbitals hold 8.15 electrons, and dxy + dx²−y² − (dxz + dyz)/2 − dz² is +0.01, with z along the axis of Vzz. These counts move charge from anions to cations, so they compare only between sites with like neighbours, and to about 0.03 electron. A positive imbalance makes Vzz more positive, but uneven p orbitals, which aren't counted, often outweigh it.", "The gradient at Ir is less sure than the known error says.", "At La, Cu, Ga1, Ga2 and Ga3, a coarser mesh of k-points may change the gradient by up to a quarter, or by 0.04 × 10²¹ V/m² where it is small.", "Where the asymmetry is near 1, Vzz's sign and axis say little."]}, "run_times": {"this_property": ["r²SCAN single point with electric field gradients (8 atoms, 2,880 k-points): 3.4 min on 4 vCPUs (Intel Xeon).", "r²SCAN single point with electric field gradients on a coarser k-mesh as a check (8 atoms, 1,536 k-points): 2.3 min on 4 vCPUs (Intel Xeon).", "r²SCAN single point (8 atoms, 640 k-points): 35 s on 4 vCPUs (AMD EPYC).", "Together these used 25 vCPU-minutes."]}}